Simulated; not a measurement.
{"formula": "CuB2O4", "space_group": "I-42d", "property": "effective masses", "method": {"name": "r²SCAN without spin–orbit coupling or phonons, as the bare bands' conductivity masses, averaged over each edge's carriers at 300 K", "program": "The DFT code and BoltzTraP2 26.3.1", "known_error": "We have no test on magnets or on bands as narrow as its electrons', whose masses depend strongly on the functional, and whose real carriers often hop as small polarons."}, "notes": ["A carrier's mass is the harmonic mean over directions.", "The distance to the next band is the least at one k-point, among the states within 0.1 eV of the edge.", "A density-of-states mass is that of one band with both spins which would hold as many carriers.", "The moments are held in their order, which a real crystal may have lost at 300 K. Another order, even of nearly the same energy, can halve or double a heavy mass.", "Values are capped at 50 mₑ. A heavier mass is only rough, and the interpolation's noise can make it far too light.", "Coordinates of k are in the reciprocal axes of the conventional cell.", "The remaining notes are on the crystal's structure and ground state.", "r²SCAN can choose the wrong magnetic order, or give one to a crystal that really has none."], "caution": "Some of these results are doubtful; see the notes after them.", "structure": {"cell": {"a": 11.483, "c": 5.626}, "sites": [["Cu", "4a", 0, 0, 0], ["Cu", "8d", 0.4182, 0.25, 0.125], ["B", "8d", 0.9995, 0.25, 0.125], ["B", "16e", 0.1477, 0.6851, 0.4473], ["O", "8d", 0.2528, 0.25, 0.125], ["O", "8d", 0.5837, 0.25, 0.125], ["O", "16e", 0.0697, 0.6588, 0.2448], ["O", "16e", 0.074, 0.1879, 0.2979]], "relaxed_in": "r²SCAN", "starting_structure": "a measured one from the Crystallography Open Database"}, "values": {"electron_mass_mₑ": "over 50", "electron_masses_by_direction_mₑ": {"in the ab plane": "over 50", "along c": "over 50"}, "electron_density_of_states_mass_mₑ": 22, "effective_density_of_conduction_states_at_300_K_per_cm3": 2.6e+21, "conduction_bottom_at": "zone-boundary point k = (0.5, 0.5, 0)", "distance_to_the_next_conduction_band_of_its_spin_eV": 0.38, "distance_to_the_conduction_bottom_of_the_other_spin_eV": 0.01, "hole_mass_mₑ": 2.9, "hole_masses_by_direction_mₑ": {"in the ab plane": 3.8, "along c": 2.0}, "hole_density_of_states_mass_mₑ": 2.6, "effective_density_of_valence_states_at_300_K_per_cm3": 1.1e+20, "valence_top_at": "near k = (1, 0, 0.21)", "distance_to_the_next_valence_band_of_its_spin_eV": 0.09, "distance_to_the_valence_top_of_the_other_spin_eV": 0.34}, "ground_state": {"method": "r²SCAN", "program": "dft", "energy_above_hull_meV_per_atom": 0, "magnetic_order": "ferrimagnetic", "kind_of_order_is_decided_in_this_method": false}, "notes_on_the_results": {"notes": ["Electrons, whose edge lies at the zone-boundary point k = (0.5, 0.5, 0): 88 mₑ in the ab plane and 250 along c, with a harmonic mean of 110. Their density-of-states mass, that of one band with both spins which would hold as many carriers as all their valleys do, is 22.0 mₑ. At the edge's own wavevector, the next band of its spin lies 4.17 eV higher. Among the states within 0.1 eV of the edge, that vertical distance falls to about 0.38 eV. The other spin's edge lies about 0.01 eV higher.", "The gap of these bands, 1.44 eV, is well under HSE06's, 3.75, but HSE06 can overstate the gaps of such compounds, so either may be the nearer.", "The remaining notes are on the crystal's structure and ground state.", "The magnetic order is undecided, since the lowest states are too close to rank with confidence.", "The gap depends on the order: in r²SCAN and on the same k-points, another state, with opposed spins and no net moment, has a gap that is 0.13 eV wider.", "Without a U, the gap in r²SCAN of a compound with moments on an open d shell can be several times too narrow."]}, "run_times": {"this_property": ["r²SCAN single point with band energies, 8 runs (42 atoms, 160 k-points, spin-polarised): from 62 s (bands at 3 k-points) to 2.9 min (bands at 184 k-points) on 16 vCPUs, summing to 17 min.", "BoltzTraP2, band interpolation and Boltzmann transport (42 atoms, 13 bands, 346 irreducible k-points): 20 s on 4 vCPUs (AMD EPYC).", "Together these used 4.6 vCPU-hours."]}}